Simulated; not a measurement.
{"formula": "Cd4ZnO5", "space_group": "I4", "property": "refractive index and optical absorption", "method": {"name": "r²SCAN by independent particles, moved to HSE06's gap, without excitons, local fields, phonons or spin–orbit coupling", "program": "dft", "known_error": "In our tests on 54 crystals with direct gaps over 1.2 eV, it missed the refractive index measured below the gap by 3% on average, while Abbe numbers were about a quarter too high, and absorption near the edge was often only half the measured."}, "notes": ["The onsets share the error of HSE06's gap. In our tests on 31 oxides and halides of Zn, Cd, Ga, In, Ge, Sn or Sb, HSE06's gap was nearly always narrower than the measured one, by 0.55 eV on average.", "The remaining notes are on the crystal's structure and ground state.", "The gap of an oxide of Zn, Cd, In or tetravalent Sn in r²SCAN is often half the real one."], "structure": {"cell": {"a": 7.285, "c": 4.677}, "sites": [["Cd", "8c", 0.0985, 0.2977, 0], ["Zn", "2a", 0, 0, 0.4823], ["O", "2a", 0, 0, 0.0239], ["O", "8c", 0.0885, 0.2823, 0.5037]], "relaxed_in": "r²SCAN", "starting_structure": "a calculated one from the Alexandria database"}, "values": {"refractive_index_at_long_wavelengths": 2.24, "electronic_permittivity": 5.04, "refractive_index_at_589_nm": 2.41, "refractive_index_at_589_nm_by_polarisation": {"across c": 2.41, "along c": 2.42}, "birefringence_at_long_wavelengths": 0.006, "birefringence_at_589_nm": 0.013, "abbe_number": null, "onset_of_direct_absorption_at_1_per_μm_eV": 2.47, "onset_above_band_gap_eV": 1.42, "onset_of_direct_absorption_at_10_per_μm_eV": 2.99, "direct_absorption_at_589_nm_per_μm": 0, "efficiency_of_an_ideal_solar_cell_0.5_μm_thick_by_direct_absorption_percent": 5.2}, "ground_state": {"method": "r²SCAN", "program": "dft", "energy_above_hull_meV_per_atom": 51, "magnetic_order": "none"}, "notes_on_the_results": {"notes": ["Every transition is moved up by 0.88 eV, which makes the least direct gap 2.24 eV, as in HSE06. The band gap in HSE06 is 1.05 eV, and without phonons nothing is absorbed between the two.", "The transition across r²SCAN's least direct gap, at Γ, is allowed: its Kane energy 2|p|²/m is 1.05 eV, as a mean over polarisations (0.00 across c and 3.1 along c). That is summed over the 2 transitions within about 0.03 eV of the lowest.", "Some polarisation reaches 1 per μm at 2.25 eV, and at 2.49 eV all of them do, a spread of 0.24 eV. By axis, it is first reached at 2.49 eV across c and 2.25 eV along c.", "Up to 9 eV, the mean ε₂, smoothed, has peaks of 3.8 at 6.3 eV and 5.1 at 8.2 eV.", "The mean index rises by 0.2531 from 656 to 486 nm, for an Abbe number of 5.6, which doesn't count, since the crystal absorbs at or near those wavelengths.", "Sunlight (AM1.5G) offers 45.5 mA/cm² above the band gap of 1.05 eV, of which a film 500 nm thick on a mirror, with no reflection at its front, absorbs 7.8 by direct transitions. With only the radiative loss of a perfect absorber with that gap, a film's efficiency would be 5.2%. With so indirect a gap a real film also absorbs with a phonon's help, as silicon does, and could be far more efficient."]}, "run_times": {"this_property": ["HSE06 single point with band energies (10 atoms, 6×6×6 k-mesh, bands at 1 k-point): 28 s on 16 vCPUs (AMD EPYC).", "r²SCAN single point with independent-particle optics, 2 runs (10 atoms, 256 k-points): 19 s (1 k-point for the optics, 14 empty bands) and 6.8 min (29 empty bands) on 4 vCPUs (AMD EPYC).", "Together these used 36 vCPU-minutes."]}}